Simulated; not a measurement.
{"material": "amorphous B₆₄N₂₉H₇ at 3.092 g/cm³", "nominal_atomic_percent": {"B": 64.0, "H": 7.0, "N": 29.0}, "how_its_cells_were_made": "Learned potentials (NEPs) cooled 6 melts of about 107 atoms (starting temperature 4000 K) at 8.8 to 140 K/ps, at the stated density. Of several coolings of each, the amorphous one of lowest energy was annealed by the learned potential PET-MAD. The amorphous ones were 6 from NEP89. VASP, in r²SCAN+rVV10 without spin, then relaxed each glass's atoms at 0 K. Springs hindered gas molecules from forming while it was hot. The density is an input. So fast a quench leaves far more dangling bonds than a real film has, and the composition may really crystallise or unmix.", "cell": "Number 4 of 6. One cell's values scatter about the glass's.", "atoms_in_the_cell": {"B": 69, "H": 8, "N": 31}, "structure": {"method": "A learned potential's quench, last relaxed in r²SCAN+rVV10 by our DFT code.", "cubic_cell_side_angstrom": 8.609, "positions_angstrom": {"B": [[2.16, 2.85, 1.8], [8.47, 4.89, 7.26], [3.97, 4.23, 6.48], [3.39, 8.43, 8.08], [5.91, 4.77, 2.37], [3.55, 7.17, 3.47], [7.9, 4.11, 0.8], [6.12, 0.55, 8.25], [7.04, 2.43, 0.65], [1.41, 5.45, 2.56], [0.26, 3.22, 7.09], [7.59, 2.2, 6.46], [8.34, 7.05, 0.55], [5.99, 2.79, 6.82], [1.95, 7.91, 1.28], [5.72, 7.52, 7.86], [1.91, 5.78, 6.55], [1.16, 7.23, 5.94], [4.49, 0.58, 0.54], [5.54, 3.49, 4.36], [2.99, 5.14, 4.47], [8.51, 1.51, 7.66], [6.43, 7.54, 6.25], [2.26, 8.15, 5.08], [8.25, 0.07, 0.89], [2.3, 1.11, 4.65], [8.4, 6.58, 4.88], [5.97, 1.19, 6.75], [3.82, 0.77, 2.15], [3.82, 2.71, 3.88], [1.09, 1.99, 5.17], [0.74, 4.64, 5.99], [0.27, 4.57, 3.59], [6.8, 0.7, 2.87], [4.76, 2.79, 2.4], [4.14, 6.75, 5.96], [0.48, 7.73, 2.87], [5.84, 5.12, 6.53], [1.64, 3.22, 6.18], [7.33, 6.75, 7.61], [1.69, 0.6, 6.2], [3.25, 2.24, 7.77], [5.67, 8.06, 0.84], [7.91, 2.94, 1.92], [8.03, 1.82, 4.94], [3.79, 5.99, 8.22], [5.14, 4.01, 0.17], [1.84, 0.07, 3.42], [6.35, 2.17, 2.23], [1.56, 3.57, 4.52], [6.23, 0.8, 4.44], [5.36, 6.49, 1.74], [4.92, 1.85, 7.97], [4.55, 0.34, 4.81], [8.15, 7.66, 6.34], [0.2, 2.77, 3.78], [8.46, 0.68, 6.13], [1.31, 7.11, 4.18], [7.72, 4.52, 2.37], [5.85, 6.17, 4.22], [5.28, 8.57, 3.28], [1.45, 1.45, 8.41], [1.79, 4.19, 0.16], [3.53, 4.84, 1.65], [0.75, 0.91, 2.34], [6.68, 6.92, 0.63], [6.77, 2.27, 3.9], [6.98, 5.47, 1.32], [5.46, 0.74, 1.85]], "H": [[6.88, 4.96, 8.27], [3.68, 2.07, 5.77], [2.52, 7.65, 0.18], [7.06, 7.78, 3.87], [7.49, 4.71, 5.06], [3.39, 6.89, 1.42], [7.48, 6.44, 3.04], [1.71, 6.16, 8.54]], "N": [[8.05, 0.11, 2.44], [4.71, 4.01, 1.6], [5.82, 0.23, 5.7], [2.24, 2.7, 0.3], [8.41, 5.11, 4.92], [2.92, 3.82, 4.08], [5.64, 4.81, 3.76], [7.22, 6.79, 3.97], [4.69, 4.91, 7.76], [0.34, 4.21, 8.42], [5.4, 3.8, 5.9], [2.4, 6.14, 3.59], [7.1, 5.29, 7.26], [2.32, 5.53, 8.02], [0.91, 6.78, 1.65], [5.95, 2.95, 8.34], [2.17, 4.42, 1.69], [1.17, 0.5, 0.94], [4.18, 7.26, 7.45], [0.66, 2.37, 2.4], [3.35, 5.48, 5.82], [3.38, 2.14, 2.47], [3.72, 1.57, 4.86], [3.02, 3.2, 6.7], [7.49, 1.08, 0.12], [3.67, 7.72, 4.93], [5.04, 7.05, 3.16], [3.98, 6.12, 1.15], [2.51, 0.83, 7.43], [2.94, 8.2, 2.47], [5.59, 6.36, 5.7]]}}, "density": {"method": "It's an input.", "g_per_cm3": 3.09}, "pressure": {"method": "The static pressure at that density, in r²SCAN+rVV10 by our DFT code.", "known_error": "It was within 1.5 GPa of VASP's in 19 films. It depends on the quench, and isn't a prediction of a deposited film's stress.", "caution": "Some of these results are doubtful; see the notes after them.", "gpa": 31.8, "notes_on_the_results": {"caution": ["At this density the quenched network is strongly compressed, so the values below aren't those of a film that is free of stress."]}}, "thermal_conductivity": {"method": "Calculated by the harmonic theory of Allen and Feldman, in r²SCAN+rVV10 without spin, by our plane-wave PAW DFT code. That relaxed the cell's atoms again at its volume, to 0.003 eV/Å, and found its force constants by perturbation theory, at 500 eV and the k-point (¼, ¼, ¼). They were interpolated to 4×4×4 wavevectors, with the long-ranged forces of the Born charges. A mode's diffusivity sums its couplings to the others by the heat flux, and we gave that sum's delta function a Gaussian's standard deviation of 2.5 meV, which is four spacings of the lower half of the modes. The modes have Bose–Einstein statistics, and the structure is frozen at every temperature. Anharmonicity, the long free paths of sound waves, any electrons' heat and a film's interfaces are left out.", "known_error": "It failed its check, and can read far too low. For 17 films of silicon nitride, silicon and carbon at room temperature, it gave a median 0.7 of the measured value, and 0.4 to 1.0 for eight in ten. It told them apart no better than one constant does. Hydrogenated silicon came out at a third of the measured value, and a bulk diamond-like carbon at under a tenth. Three carbon films read 0.8 to 1.5 at room temperature, and 0.4 to 0.9 at 100 K.", "cautions": ["Some of these results are doubtful; see the notes after them."], "at_300_k_w_per_m_k": 2.05, "along_x_y_and_z_at_300_k_w_per_m_k": [1.92, 2.07, 2.16], "by_temperature_w_per_m_k": {"100 K": 0.474, "150 K": 0.917, "200 K": 1.35, "250 K": 1.74, "300 K": 2.05, "400 K": 2.5, "500 K": 2.79, "600 K": 2.97}, "notes_on_the_results": {"cautions": ["In this cell, halving or doubling the Gaussian changes the value at 300 K by 12%.", "In this cell, halving or doubling the Gaussian changes the value at 100 K by 39%."]}}, "dielectric_response": {"method": "Perturbation theory in r²SCAN+rVV10 by our DFT code, on a shifted 2×2×2 mesh, with the ions' part from the harmonic modes at Γ. One soft mode can dominate that part in a cell.", "known_error": "These weren't checked against measurements, and defect levels in a quenched cell's gap can inflate them. In 16 cells the electronic constant was a median 7% above that of a method in VASP, and the static one 11%.", "electronic_dielectric_constant": 10.3, "static_dielectric_constant": 14.8, "mean_born_charges_e": {"B": 0.98, "H": 0.43, "N": -2.29}}, "run_times": ["r²SCAN+rVV10 relaxation, perturbation theory with a field and Allen–Feldman sums in our DFT code (108 atoms): 412 s on 16 vCPUs (AMD EPYC)."]}